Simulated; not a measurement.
{"formula": "SrO", "space_group": "Fm-3m", "property": "point defect", "of": {"defect": "interstitial O"}, "method": {"name": "r²SCAN supercell at one k-point, searched from several starting structures in PBEsol, corrected for its size, and set against HSE06's band edges", "program": "VASP 6.6.1, with our DFT code for the band edges and the permittivity, and pydefect 0.10.1 for the correction", "known_error": "This sort of defect wasn't checked systematically, but donors' levels deeper than 0.1 eV were 0.4 eV from measured ones on average, and anion vacancies' 0.6 eV; formation energies were 0.5 eV off for Schottky and Frenkel pairs, nearly all in halides, and a like calculation of neutral oxygen vacancies was 0.8 eV off."}, "notes": ["Charges from +2 to −2 were calculated, in a supercell of 54 atoms whose images lie 10.9 Å apart. There, at one mean-value k-point, away from Γ, VASP relaxed twelve defect structures with PBEsol, and then, with r²SCAN, the best at each charge that the defect held. A relaxation stops, often at its first step in the second functional, once it is predicted to gain under 4 meV more in the first or 8 meV in the second, and that gain is counted. One that runs out of steps may have up to 50 meV left. The size correction (after Kumagai and Oba) uses a static permittivity of 17.0.", "Each charge's spin was chosen in PBEsol, at a k-point that splits degenerate levels, so a higher one may be the true one. Only the nearest neighbours are listed, so longer bonds may be left out. HSE06 often makes so wide a gap too narrow, by a few tenths of an eV or, in the widest, by over 2 eV, so levels may lie further from one edge or both than is given, and one just inside the true gap may be missed. The edges' error also passes into the formation energies of charged states, and of those with a shallow or localised carrier.", "The remaining notes are on the crystal's structure and ground state.", "The gap in r²SCAN is typically 20 to 30% too narrow, by our tests."], "caution": "The crystal's structure or ground state is in some doubt; see the notes after the results.", "structure": {"cell": {"a": 5.16}, "sites": [["Sr", "4a", 0, 0, 0], ["O", "4b", 0.5, 0.5, 0.5]], "relaxed_in": "r²SCAN", "starting_structure": "a measured one from the Crystallography Open Database"}, "values": {"host_band_gap_eV": 4.8, "stable_charges": [0, -2], "transition_levels": [{"charges": "0/-2", "above_valence_band_eV": 3.12, "below_conduction_band_eV": 1.68}], "formation_energy_with_fermi_level_at_valence_band_top_eV": {"0": 1.66, "-1": 5.1, "-2": 7.89}, "formation_energy_with_fermi_level_in_mid_gap_eV": 1.66, "growth_for_these_energies": {"favours_the_defect": "most", "chemical_potentials_from_elements_at_0_K_eV": {"O": -1.1}, "in_equilibrium_with": ["O₂ gas at 1000 K and 1 bar"]}, "opposite_growth": {"chemical_potentials_from_elements_at_0_K_eV": {"O": -5.95}, "in_equilibrium_with": ["elemental Sr"], "adds_to_formation_energy_eV": 4.85}, "capture_of_a_carrier": {"charge_before": -2, "captures": "hole", "zero_phonon_line_eV": 2.79, "relaxation_energy_eV": 1.34, "mean_phonon_energy_meV": 36, "huang_rhys_factor": 37.3, "classical_barrier_to_nonradiative_capture_eV": 0.39, "emission_peak_if_radiative_eV": 1.45, "emission_width_at_300_K_eV": 0.67}}, "ground_state": {"method": "r²SCAN", "program": "our DFT code", "energy_above_hull_meV_per_atom": 0, "magnetic_order": "none"}, "notes_on_the_results": {"notes": ["Aligned by the mean electrostatic potential, HSE06's valence-band top lies 0.74 eV below r²SCAN's, and its conduction-band bottom 0.31 eV above r²SCAN's, whose gap is 3.75 eV with the supercell's settings. Unless it is said below, a deep level stays put while those edges move, so its depth changes by that edge's shift.", "The level (0/−2) takes more than one electron at once (negative U), and there the charge −1 lies 0.33 eV higher.", "At a charge of −2, it has 4 Sr at 2.22 Å and 4 O at 2.65 Å. At a charge of 0, it has 1 O at 1.44 Å, and one O atom has moved 0.7 Å away from it.", "From its element at 0 K, whatever else that would form, it costs 1.10 eV less.", "At a charge of −2 the defect can capture a hole from the valence-band top, which frees 2.79 eV. The atoms then move, by 3.7 amu^½ Å in mass-weighted distance, and give 1.34 eV to phonons, so the emission peaks at 1.45 eV. Of that relaxation, 0.48 eV is the correction for the cell's size, mostly for the ions' polarisation beyond it. The motion and its forces are only those within the cell. By the forces that set off that motion, the phonons' mean energy is 36 meV, and so the Huang–Rhys factor is 37. That makes the band 0.52 eV wide at half its height in the cold, and 0.67 eV at 300 K. The two states' parabolas cross 0.39 eV up, which is the classical barrier to capture without light. Any error in HSE06's gap passes into these energies. This capture is at the level (−1/−2), 2.79 eV above the valence-band top and 2.01 eV below the conduction-band bottom. That isn't among the levels above, since the state at a charge of −1 misses being stable by 0.33 eV where it comes nearest. In that state, with one unpaired electron and 90% of the atoms' spin on two O, it has 1 O at 2.13 Å and 4 Sr at 2.25 to 2.47 Å. Stiff modes rule the phonons' mean energy, so the Huang–Rhys factor is a lower bound. The hole is taken from its band's edge, though by this method it first traps itself in this crystal, by 0.36 eV, which would lower the zero-phonon line by as much. In our tests in GaN, this method's emission peaks were 0.15 to 0.9 eV too low.", "O₂ is taken as no richer than at 1000 K and 1 bar, and all else is at 0 K. With the Fermi level less than 0.85 eV below the conduction-band bottom its energy is below zero, so it would form until it had pushed the Fermi level back.", "The remaining notes are on the crystal's structure and ground state.", "Learned potentials relaxed some other structures of this formula and put them higher, and DFT didn't calculate them, so one may still be lower."]}, "run_times": {"this_property": ["Our DFT code, r²SCAN single point (2 atoms, 7×7×7 k-mesh): 2 s on 4 vCPUs (AMD EPYC).", "Our DFT code, HSE06 single point with band energies (2 atoms, 5×5×5 k-mesh, bands at 2 k-points): 4 s on 16 vCPUs (AMD EPYC).", "Our DFT code, r²SCAN single point with band energies (2 atoms, 8×8×8 k-mesh, bands at 4 k-points): 2 s on 4 vCPUs (AMD EPYC).", "Our DFT code, r²SCAN DFPT Γ-point phonons, permittivity and Born charges with their ground state (2 atoms, 7×7×7 k-mesh, 7×7×7 k-mesh for the density and further k-points of its own for the field's response): 7 s on 4 vCPUs (AMD EPYC).", "pydefect, finite-size charge corrections, 12 runs: 2 to 3 s each on 4 vCPUs, summing to 29 s.", "Its runs, timed or not, include those on the perfect crystal, and any on an element, but not those behind its hull of competing phases."]}}